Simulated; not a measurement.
{"material": "YSb on α-Ga₂O₃(0001)", "family": "contacts to zinc oxide and gallium oxide", "design": {"semiconductor": "alpha-Ga2O3", "face": "(0001)", "contact": "YSb"}, "name": "YSb on α-Ga₂O₃(0001)", "semiconductor": "alpha-Ga2O3", "semiconductor_face": "(0001)", "contact": "YSb", "contact_structure": "rock salt", "contact_space_group": "Fm-3m", "spin": "none, so any magnetic order is left out", "terminating_element": null, "segregated_element": null, "method": "Periodic cells of alternating semiconductor and contact, each with two interfaces and its own orientation of the contact, which takes the strain. The learned potential PET-MAD chose each cell's endings and arrangement. Our DFT code then relaxed all but the semiconductor's middle in r²SCAN (PAW, 480 eV). A barrier joins r²SCAN's Fermi level to the bulk's HSE06 band edges through the electrostatic potential in that middle, with spin–orbit coupling in the valence edge. It and the interface energy are means of the cell's two interfaces. The interface energy is against the bulk semiconductor and the strained contact, whose strain energy is the learned potential's, at the chemical potentials given, which are in the middle of any range that is left free, and against the pure element for any added atoms. That with no reservoir has each cell at the potentials that favour it least, of those that the two crystals allow. A relaxation has settled once its forces are under 0.12 eV/Å and the next step promises under 0.03 eV, or once they are under 0.35 eV/Å and two steps have gained under 0.03 eV.", "check_against_measurements": {"summary": "This method failed its comparison with measurements on such contacts. Against published electron barriers of 28 contacts on ZnO and β-Ga₂O₃, it was 0.57 eV off (root mean square), and 0.28 eV too low on average. The difference between two contacts was 0.75 eV off, which is worse than the 0.25 eV of predicting none, as it makes barriers vary with the metal far more than measured ones do. Compounds and interface energies are unchecked. That comparison came before the search was made to favour stoichiometric faces, and a rerun of most of its cases was still worse than predicting none. The calculated gaps of ZnO and β-Ga₂O₃ are only 2.50 and 4.19 eV, against a measured 3.35 (as quoted in Allen's thesis, University of Canterbury, 2008) and 4.88 (as quoted by Mock et al., Physical Review B 96, 245205, 2017), so hole barriers are probably too low. So these values are this method's, and aren't known to be a real contact's.", "properties": {}}, "notes": ["every interface is clean and at 0 K; the search lets the outer 3 to 4 Å of each crystal mix, which for a reactive metal can take up most or all of the contact, as that may be only 11 Å thick", "the search is short and can miss the lowest arrangement, and the barriers have no image lowering or band bending", "the k-mesh is shifted to leave out the zone's centre, so states at a band's very edge aren't sampled; a negative barrier means that the Fermi level lies in the band, and its size is rough", "VASP supplied the band edges' small steps from the k-mesh to the true extrema, and the spin–orbit shift", "in choosing the cells, any more or less O than a stoichiometric face has was priced at whichever end of the semiconductor's range of chemical potentials favours it least"], "caution": "Some of these results are doubtful; see the notes after them.", "electron_barrier_eV": 0.76, "hole_barrier_eV": 3.86, "hse06_band_gap_eV": 4.62, "interface_energy_J_per_m2": -2.94, "interface_energy_with_no_reservoir_J_per_m2": 0.04, "values_are": "means over the cells", "cells_without_a_result": 0, "barrier_standard_error_eV": 0.27, "barrier_standard_error_is": "from the 0.27 eV by which such a contact's cells usually scatter", "chemical_potentials_against_the_elements_eV": {"Ga": -2.59, "O": -1.72, "Y": -1.42, "Sb": -1.42}, "cells": [{"contact_face": "(111)", "contact_strains_percent": [-1.7, -1.7], "area_angstrom2": 64.5, "formula": "Ga48O81Sb16Y22", "electron_barrier_eV": 0.76, "hole_barrier_eV": 3.86, "interface_energy_J_per_m2": -2.94, "k_mesh": [4, 4, 1], "largest_force_eV_per_angstrom": 0.017, "relaxation_settled": true, "thickest_mixed_layer_angstrom": 0.0, "contact_atoms": 38, "contact_atoms_over_3.6_angstrom_from_the_semiconductors": 22, "structure_from_the_learned_potential": {"lattice_angstrom": [[0.0, 8.633, 0.0], [-7.476, -4.317, 0.0], [-0.004, 1.429, 35.84]], "species": ["Sb", "Sb", "Sb", "Sb", "Y", "Y", "Y", "Y", "Y", "O", "O", "O", "O", "O", "O", "O", "O", "O", "Ga", "Ga", "Ga", "Ga", "Ga", "Ga", "O", "O", "O", "O", "O", "O", "O", "O", "O", "Ga", "Ga", "Ga", "Ga", "Ga", "Ga", "O", "O", "O", "O", "O", "O", "O", "O", "O", "Ga", "Ga", "Ga", "Ga", "Ga", "Ga", "O", "O", "O", "O", "O", "O", "O", "O", "O", "Ga", "Ga", "Ga", "Ga", "Ga", "Ga", "O", "O", "O", "O", "O", "O", "O", "O", "O", "Ga", "Ga", "Ga", "Ga", "Ga", "Ga", "O", "O", "O", "O", "O", "O", "O", "O", "O", "Ga", "Ga", "Ga", "Ga", "Ga", "Ga", "O", "O", "O", "O", "O", "O", "O", "O", "O", "Ga", "Ga", "Ga", "Ga", "Ga", "Ga", "O", "O", "O", "O", "O", "O", "O", "O", "O", "Ga", "Ga", "Ga", "Ga", "Ga", "Ga", "O", "O", "O", "O", "O", "O", "O", "O", "O", "Y", "Y", "Y", "Y", "Y", "Sb", "Sb", "Sb", "Sb", "Y", "Y", "Y", "Y", "Sb", "Sb", "Sb", "Sb", "Y", "Y", "Y", "Y", "Sb", "Sb", "Sb", "Sb", "Y", "Y", "Y", "Y"], "cartesian_positions_angstrom": [[-4.988, -2.877, -12.428], [-4.972, 1.383, -12.462], [-1.2, -0.679, -12.463], [-1.303, 3.614, -12.462], [-2.491, 1.436, -10.662], [-7.478, 1.436, -10.618], [-6.944, -1.95, -10.075], [-4.806, 3.593, -10.076], [-3.201, -1.644, -10.076], [-5.914, 1.656, -9.09], [-0.593, 4.294, -9.086], [-0.967, 7.0, -9.09], [-6.142, 4.769, -9.053], [-3.549, 5.244, -9.055], [-5.258, -1.382, -9.051], [-3.32, 0.227, -9.048], [-1.028, 1.329, -9.047], [-3.126, 2.761, -9.047], [-0.19, 8.503, -8.139], [-5.002, 0.232, -8.137], [-2.283, 4.216, -8.137], [-7.476, 1.439, -7.634], [-2.492, 1.439, -7.609], [-4.984, 5.756, -7.537], [-6.474, 0.029, -6.799], [-6.755, 3.012, -6.801], [-1.722, 5.594, -6.799], [-1.553, -0.004, -6.75], [-1.712, 2.972, -6.749], [-4.209, 1.347, -6.749], [-4.18, -1.332, -6.724], [-4.046, 4.287, -6.724], [-6.724, -2.955, -6.723], [0.028, 2.902, -5.89], [-2.484, -1.475, -5.89], [-5.019, 2.889, -5.89], [-4.952, -0.015, -5.306], [-7.48, -4.281, -5.308], [-2.521, 4.295, -5.307], [-3.233, -0.129, -4.492], [-0.764, 1.58, -4.492], [-3.478, 2.865, -4.493], [-5.756, 4.187, -4.493], [-3.24, 5.87, -4.491], [-5.956, -1.425, -4.492], [-0.757, 4.194, -4.526], [-5.746, 1.563, -4.526], [-0.972, 7.192, -4.527], [-2.492, 1.439, -3.657], [-4.984, -2.878, -3.657], [0.0, 5.755, -3.657], [0.0, 2.878, -3.064], [-2.492, -1.439, -3.064], [-4.984, 2.878, -3.064], [-6.72, 0.128, -2.24], [-1.736, 2.75, -2.24], [-6.498, -2.878, -2.24], [-1.736, 0.128, -2.24], [-4.228, -1.567, -2.24], [-1.513, 5.755, -2.24], [-4.228, 4.445, -2.24], [-6.72, 2.75, -2.24], [-4.005, 1.439, -2.24], [-4.984, 0.0, -1.417], [-7.476, -4.316, -1.417], [-2.492, 4.316, -1.417], [-2.492, 1.439, -0.823], [-4.984, 5.755, -0.823], [-7.476, 1.439, -0.823], [-0.757, 1.311, 0.0], [-5.741, -1.311, 0.0], [-0.979, 4.316, 0.0], [-3.249, 5.627, 0.0], [-0.757, 7.322, 0.0], [-3.471, 0.0, 0.0], [-5.741, 1.311, 0.0], [-3.249, 3.006, 0.0], [-5.963, 4.316, 0.0], [0.0, 2.878, 0.823], [-2.492, -1.439, 0.823], [-4.984, 2.878, 0.823], [-4.984, 0.0, 1.417], [-7.476, -4.316, 1.417], [-2.492, 4.316, 1.417], [-4.228, 1.567, 2.24], [-6.72, -0.128, 2.24], [-4.005, -1.439, 2.24], [-6.72, -2.75, 2.24], [-1.736, -0.128, 2.24], [-6.498, 2.878, 2.24], [-1.736, 5.884, 2.24], [-4.228, 4.188, 2.24], [-1.513, 2.878, 2.24], [-2.492, 1.439, 3.064], [-4.984, -2.878, 3.064], [0.0, 5.755, 3.064], [0.0, 2.878, 3.657], [-2.492, -1.439, 3.657], [-4.984, 2.878, 3.657], [-5.744, -1.562, 4.527], [-3.235, 0.129, 4.493], [-5.957, 1.428, 4.494], [-0.762, 7.055, 4.493], [-5.753, 4.446, 4.494], [-0.972, 1.439, 4.526], [-3.242, 2.76, 4.493], [-0.759, 4.44, 4.526], [-3.476, 5.766, 4.492], [-4.954, 0.017, 5.308], [-7.477, -4.35, 5.308], [-2.522, 4.334, 5.307], [-2.484, 1.466, 5.889], [-5.011, -2.885, 5.89], [0.02, 5.737, 5.889], [-6.726, 2.954, 6.728], [-4.177, 1.33, 6.727], [-4.046, 4.349, 6.728], [-1.558, -0.006, 6.756], [-4.2, -1.347, 6.756], [-1.716, 5.67, 6.757], [-1.727, 3.044, 6.784], [-6.468, -0.025, 6.785], [-6.755, -3.018, 6.787], [-4.983, 2.877, 7.541], [0.0, 2.879, 7.58], [-2.492, -1.438, 7.656], [-2.286, 4.424, 8.136], [-0.195, 0.126, 8.137], [-4.995, -0.232, 8.136], [-0.988, 1.634, 9.054], [-0.584, 4.35, 9.054], [-5.905, -1.67, 9.054], [-6.146, 3.866, 9.051], [-5.258, 1.382, 9.045], [-3.549, 3.388, 9.046], [-3.098, 5.873, 9.089], [-3.334, -0.255, 9.09], [-1.046, 7.331, 9.091], [-4.793, 5.042, 10.066], [-6.955, 1.954, 10.061], [-3.197, 1.631, 10.061], [0.002, 2.874, 10.534], [-2.492, -1.439, 10.769], [-5.018, -1.39, 12.46], [-1.281, 4.975, 12.454], [-1.186, 0.72, 12.459], [-4.986, 2.869, 12.418], [-3.771, 5.022, 14.253], [0.018, 7.165, 14.245], [-3.727, 0.743, 14.257], [-0.003, 2.875, 14.34], [-2.491, -1.448, 16.083], [-6.244, -3.622, 16.105], [-2.508, 2.884, 16.114], [-6.218, 0.724, 16.106], [-4.995, 2.876, 17.93], [-1.24, 5.041, 17.916], [-4.981, -1.452, 17.895], [-1.258, 0.697, 17.916], [-3.736, 5.054, 19.725], [-0.007, 7.188, 19.754], [-3.766, 0.699, 19.725], [0.014, 2.854, 19.718], [-6.251, 0.678, 21.586], [-2.495, 2.867, 21.463], [-6.198, -3.604, 21.586], [-2.514, -1.42, 21.592]]}, "structure_relaxed_in_r2scan": {"lattice_angstrom": [[0.0, 8.633, 0.0], [-7.476, -4.317, 0.0], [0.002, 1.425, 35.808]], "species": ["Sb", "Sb", "Sb", "Sb", "Y", "Y", "Y", "Y", "Y", "O", "O", "O", "O", "O", "O", "O", "O", "O", "Ga", "Ga", "Ga", "Ga", "Ga", "Ga", "O", "O", "O", "O", "O", "O", "O", "O", "O", "Ga", "Ga", "Ga", "Ga", "Ga", "Ga", "O", "O", "O", "O", "O", "O", "O", "O", "O", "Ga", "Ga", "Ga", "Ga", "Ga", "Ga", "O", "O", "O", "O", "O", "O", "O", "O", "O", "Ga", "Ga", "Ga", "Ga", "Ga", "Ga", "O", "O", "O", "O", "O", "O", "O", "O", "O", "Ga", "Ga", "Ga", "Ga", "Ga", "Ga", "O", "O", "O", "O", "O", "O", "O", "O", "O", "Ga", "Ga", "Ga", "Ga", "Ga", "Ga", "O", "O", "O", "O", "O", "O", "O", "O", "O", "Ga", "Ga", "Ga", "Ga", "Ga", "Ga", "O", "O", "O", "O", "O", "O", "O", "O", "O", "Ga", "Ga", "Ga", "Ga", "Ga", "Ga", "O", "O", "O", "O", "O", "O", "O", "O", "O", "Y", "Y", "Y", "Y", "Y", "Sb", "Sb", "Sb", "Sb", "Y", "Y", "Y", "Y", "Sb", "Sb", "Sb", "Sb", "Y", "Y", "Y", "Y", "Sb", "Sb", "Sb", "Sb", "Y", "Y", "Y", "Y"], "cartesian_positions_angstrom": [[-4.994, -2.878, -12.398], [-4.962, 1.402, -12.425], [-1.231, -0.685, -12.426], [-1.297, 3.597, -12.429], [-2.493, 1.436, -10.652], [-7.475, 1.44, -10.638], [-6.941, -1.954, -10.06], [-4.802, 3.602, -10.063], [-3.212, -1.645, -10.064], [-5.924, 1.644, -9.048], [-0.599, 4.308, -9.051], [-0.952, 6.998, -9.049], [-6.127, 4.763, -9.001], [-3.552, 5.26, -9.003], [-5.272, -1.392, -8.999], [-3.313, 0.216, -9.007], [-1.023, 1.338, -9.008], [-3.138, 2.76, -9.008], [-0.194, 8.497, -8.127], [-5.005, 0.237, -8.126], [-2.276, 4.216, -8.128], [-7.476, 1.44, -7.661], [-2.492, 1.438, -7.608], [-4.984, 5.755, -7.531], [-6.475, 0.037, -6.765], [-6.764, 3.008, -6.764], [-1.714, 5.587, -6.765], [-1.55, 0.003, -6.721], [-1.72, 2.973, -6.722], [-4.206, 1.34, -6.721], [-4.183, -1.341, -6.678], [-4.054, 4.292, -6.678], [-6.716, -2.952, -6.678], [0.026, 2.913, -5.889], [-2.474, -1.48, -5.889], [-5.028, 2.882, -5.889], [-4.949, -0.018, -5.308], [-7.478, -4.277, -5.308], [-2.525, 4.295, -5.308], [-3.236, -0.129, -4.469], [-0.762, 1.578, -4.468], [-3.478, 2.868, -4.469], [-5.761, 4.184, -4.466], [-3.235, 5.868, -4.466], [-5.956, -1.419, -4.466], [-0.761, 4.192, -4.502], [-5.742, 1.561, -4.501], [-0.973, 7.196, -4.502], [-2.492, 1.439, -3.657], [-4.984, -2.878, -3.657], [0.0, 5.755, -3.657], [0.0, 2.878, -3.064], [-2.492, -1.439, -3.064], [-4.984, 2.878, -3.064], [-6.72, 0.128, -2.24], [-1.736, 2.75, -2.24], [-6.498, -2.878, -2.24], [-1.736, 0.128, -2.24], [-4.228, -1.567, -2.24], [-1.513, 5.755, -2.24], [-4.228, 4.445, -2.24], [-6.72, 2.75, -2.24], [-4.005, 1.439, -2.24], [-4.984, 0.0, -1.417], [-7.476, -4.316, -1.417], [-2.492, 4.316, -1.417], [-2.492, 1.439, -0.823], [-4.984, 5.755, -0.823], [-7.476, 1.439, -0.823], [-0.757, 1.311, 0.0], [-5.741, -1.311, 0.0], [-0.979, 4.316, 0.0], [-3.249, 5.627, 0.0], [-0.757, 7.322, 0.0], [-3.471, 0.0, 0.0], [-5.741, 1.311, 0.0], [-3.249, 3.006, 0.0], [-5.963, 4.316, 0.0], [0.0, 2.878, 0.823], [-2.492, -1.439, 0.823], [-4.984, 2.878, 0.823], [-4.984, 0.0, 1.417], [-7.476, -4.316, 1.417], [-2.492, 4.316, 1.417], [-4.228, 1.567, 2.24], [-6.72, -0.128, 2.24], [-4.005, -1.439, 2.24], [-6.72, -2.75, 2.24], [-1.736, -0.128, 2.24], [-6.498, 2.878, 2.24], [-1.736, 5.884, 2.24], [-4.228, 4.188, 2.24], [-1.513, 2.878, 2.24], [-2.492, 1.439, 3.064], [-4.984, -2.878, 3.064], [0.0, 5.755, 3.064], [0.0, 2.878, 3.657], [-2.492, -1.439, 3.657], [-4.984, 2.878, 3.657], [-5.741, -1.561, 4.501], [-3.238, 0.129, 4.469], [-5.957, 1.422, 4.466], [-0.762, 7.056, 4.47], [-5.759, 4.448, 4.467], [-0.974, 1.436, 4.501], [-3.237, 2.764, 4.466], [-0.762, 4.442, 4.501], [-3.477, 5.765, 4.469], [-4.951, 0.019, 5.308], [-7.477, -4.355, 5.309], [-2.526, 4.336, 5.308], [-2.476, 1.47, 5.889], [-5.019, -2.879, 5.889], [0.018, 5.726, 5.889], [-6.72, 2.951, 6.688], [-4.18, 1.338, 6.686], [-4.053, 4.344, 6.687], [-1.555, -0.01, 6.728], [-4.198, -1.341, 6.728], [-1.725, 5.668, 6.728], [-1.72, 3.048, 6.749], [-6.469, -0.034, 6.748], [-6.765, -3.014, 6.749], [-4.984, 2.877, 7.536], [-0.0, 2.878, 7.611], [-2.493, -1.439, 7.656], [-2.282, 4.421, 8.124], [-0.198, 0.131, 8.125], [-5.0, -0.236, 8.124], [-0.97, 1.638, 9.015], [-0.589, 4.337, 9.011], [-5.921, -1.658, 9.012], [-6.128, 3.876, 9.002], [-5.278, 1.39, 8.999], [-3.55, 3.367, 9.0], [-3.11, 5.87, 9.052], [-3.331, -0.244, 9.05], [-1.04, 7.322, 9.052], [-4.788, 5.033, 10.06], [-6.951, 1.972, 10.056], [-3.214, 1.627, 10.055], [-0.001, 2.88, 10.546], [-2.494, -1.442, 10.767], [-5.024, -1.41, 12.427], [-1.249, 4.99, 12.426], [-1.197, 0.733, 12.431], [-4.977, 2.872, 12.397], [-3.747, 5.02, 14.244], [0.019, 7.19, 14.233], [-3.741, 0.741, 14.237], [0.001, 2.872, 14.35], [-2.484, -1.448, 16.071], [-6.231, -3.618, 16.084], [-2.511, 2.88, 16.091], [-6.217, 0.725, 16.088], [-4.991, 2.869, 17.929], [-1.247, 5.043, 17.903], [-4.98, -1.445, 17.88], [-1.247, 0.695, 17.908], [-3.741, 5.045, 19.723], [-0.009, 7.186, 19.745], [-3.758, 0.695, 19.719], [0.021, 2.858, 19.718], [-6.234, 0.68, 21.582], [-2.494, 2.866, 21.441], [-6.22, -3.602, 21.573], [-2.512, -1.445, 21.584]]}}], "notes_on_the_results": {"notes": ["in cell 1 the two interfaces together hold much more O than the semiconductor's formula gives, as the search could add and remove atoms; a real contact with less O to draw on could have another barrier", "a negative interface energy may mean that the two crystals gain by reacting, or may come from where a free chemical potential was put in its range. The barrier is that of the arrangements found, and another search could give a different one", "the search could add or remove atoms at the chemical potentials given, as if from a reservoir, and the interface energy includes what that gained; had the two crystals been their only source, with pure elements left over, the same cells would give 0.04 J/m², or less if those elements reacted in turn"]}, "run_times": ["structure search with the learned potential PET-MAD (167 atoms): 767 s on 16 vCPUs (AMD EPYC).", "r²SCAN relaxation in our DFT code (167 atoms): 305 s on 16 vCPUs (AMD EPYC).", "r²SCAN single point in our DFT code (167 atoms): 675 s on 16 vCPUs (AMD EPYC)."]}